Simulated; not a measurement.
{"formula": "V4SnGeC2", "space_group": "P-6m2", "property": "electric field gradients and quadrupole couplings", "method": {"name": "r²SCAN", "program": "dft", "known_error": "In our tests on 74 crystals, none a known magnet or with a U, 83 quadrupole couplings lay typically 10% from the measured ones, but small ones can be far off, and in four salts with nearly degenerate d orbitals Fe's Mössbauer splittings were mostly 1.6 to 3 times too large."}, "notes": ["The gradients are for atoms at rest. Vzz is the tensor's principal value of largest size. A coupling is the size of eQVzz/h, for the isotope's tabulated quadrupole moment Q (Stone, IAEA, INDC(NDS)-0833, 2021). A site's number counts its element's sites in the structure's order.", "Spin–orbit coupling is left out, which can move the gradients at and beside Sn. In our tests it moved some heavy elements' by next to nothing, and Bi's in Bi₂Se₃ by over half.", "The gradients are those of the magnetic state, whose order, uneven filling of the orbitals or slight distortion can give a site a gradient or an asymmetry that the structure's symmetry forbids. Where it makes a site's atoms differ, the largest is given. An NQR line leaves out the hyperfine field of that order, which would split it.", "The remaining notes are on the crystal's structure and ground state.", "r²SCAN puts grey tin, the reference for Sn, about 0.1 eV per atom too far below white tin, the metal (against the real difference in Mehl et al., arXiv:2010.07168). So a metal's formation energy can be about 0.1 eV too high for each Sn atom, as our fit to measured intermetallics also finds, with a wide scatter. That changes its energy above the hull only where elemental Sn is a competing phase."], "caution": "Some of these results are doubtful; see the notes after them.", "values": {"sites": {"V1": {"Vzz_1e21_V_per_m2": -0.08, "asymmetry": 0.0, "Vzz_axis": "along c", "isotope": "51V", "quadrupole_coupling_size_MHz": 0.107, "highest_NQR_line_MHz": 0.023}, "V2": {"Vzz_1e21_V_per_m2": 0.75, "asymmetry": 0.0, "Vzz_axis": "along c", "isotope": "51V", "quadrupole_coupling_size_MHz": 0.947, "highest_NQR_line_MHz": 0.203}, "Sn": {"Vzz_1e21_V_per_m2": -26.3, "asymmetry": 0.0}, "Ge": {"Vzz_1e21_V_per_m2": -17.1, "asymmetry": 0.0, "isotope": "73Ge", "quadrupole_coupling_size_MHz": 81.3, "highest_NQR_line_MHz": 13.5}, "C": {"Vzz_1e21_V_per_m2": 0.13, "asymmetry": 0.0}}}, "structure": {"cell": {"a": 3.053, "c": 12.47}, "sites": [["V", "2g", 0, 0, 0.3463], ["V", "2h", "1/3", "2/3", 0.1806], ["Sn", "1a", 0, 0, 0], ["Ge", "1d", "1/3", "2/3", 0.5], ["C", "2i", "2/3", "1/3", 0.2618]], "relaxed_in": "r²SCAN", "starting_structure": "a calculated one from the Open Quantum Materials Database"}, "ground_state": {"method": "r²SCAN", "program": "dft", "energy_above_hull_meV_per_atom": 57, "magnetic_order": "ferromagnetic", "kind_of_order_is_decided_in_this_method": false}, "notes_on_the_results": {"notes": ["By Löwdin's projections, V1's d orbitals hold 3.92 electrons, and dxy + dx²−y² − (dxz + dyz)/2 − dz² is −0.05, with z along the axis of Vzz; V2's d orbitals hold 3.94 electrons, and dxy + dx²−y² − (dxz + dyz)/2 − dz² is −0.06, with z along the axis of Vzz. These counts move charge from anions to cations, so they compare only between sites with like neighbours, and to about 0.03 electron. A positive imbalance makes Vzz more positive, but uneven p orbitals, which aren't counted, often outweigh it.", "At Sn, Ge and C, a coarser mesh of k-points may change the gradient by up to a quarter, or by 0.04 × 10²¹ V/m² where it is small.", "The remaining notes are on the crystal's structure and ground state.", "The magnetic order is undecided, since the lowest states are too close to rank with confidence. DFT often gives a metal weak moments that the real one lacks, so this one's may not be real."]}, "run_times": {"this_property": ["r²SCAN single point with electric field gradients, 2 runs (8 atoms, spin-polarised): 47 s (2,205 k-points) and 77 s (5,103 k-points) on 16 vCPUs (AMD EPYC).", "r²SCAN single point (8 atoms, 1,024 k-points, spin-polarised): 1.7 min on 4 vCPUs (AMD EPYC).", "Together these used 40 vCPU-minutes."]}}